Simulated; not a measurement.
{"material": "amorphous SiO₂/largely crystalline HfO₂ with an oxide layer of 75% Ba and 25% Ca", "family": "dipole layers between amorphous silica and largely crystalline hafnia", "design": {"dopant": "Ca", "codopant": "Ba", "share": 75}, "added_cations_1e14_per_cm2": {"Ba": 5.44, "Ca": 1.81}, "method": "Learned potentials made this structure. NEP89 quenched the two films, and PET-MAD relaxed them, and then, with every mass set to 25 u, melted the middle of the stack at 5000 K, held it at 3200 K for 4.5 ps, cooled it to 1400 K in 9 ps and then to 100 K, and relaxed it. r²SCAN at 500 eV (PAW, Γ point, dipole correction) then relaxed it for up to 12 steps, towards 0.12 eV/Å. Atoms tagged 0 stayed where the potentials put them, and those tagged 2 moved as one body. The undoped stacks' and crystalline oxides' values were calculated beforehand in the DFT code, with the same PAW files. A threshold shift is the vacuum step of a blank, which is the same stack with a layer of HfO₂, less this stack's.", "check_against_measurements": "This method missed its check: for six elements, differences between mean shifts were 0.32 V off, where 0.25 was allowed and predicting no change gives 0.44. That supports a large change's direction, and not its size. The other quantities are unchecked. No measured shift was compared for Ba. No measured shift was compared for Ca.", "limits": "There is no silicon channel, gate metal or fixed charge, and the layer was put at the interface by hand. The potentials have no explicit long-range electrostatics. PET-MAD's energies favour large dipoles more than r²SCAN's do, so it probably exaggerates differences between layers. The slab's free faces can set its gap. The melt's height is fixed by an assumed volume for each oxide, which the added thickness mostly repeats.", "note": "This is one small glass. Its step scatters from glass to glass by 0.6 to 1.2 V, depending on the layer, so only the mean of many is a prediction. A state's shares are as the DFT code divides it among the atoms, and another division would give other shares.", "zero_of_the_shifts": "The blank only adds HfO₂ to HfO₂, which should shift nothing, yet its vacuum step lies 0.26 ± 0.05 V from that of the stack with no layer, for an unknown cause. So the zero of these shifts is unsure by about that much, and those from the blank were mostly more negative than the measured ones.", "threshold_shift_of_all_cells_V": {"mean": -1.33, "standard_error": 0.085, "cells": 128, "mean_from_the_stack_with_no_layer": -1.065}, "r2SCAN": {"vacuum_step_hafnia_less_silica_eV": -0.888, "slab_gap_eV": 4.142, "highest_filled_state_shares": {"O": 0.94, "Si": 0.0, "Hf": 0.05, "Ba": 0.01, "Ca": 0.0}, "lowest_empty_state_shares": {"O": 0.4, "Si": 0.0, "Hf": 0.6, "Ba": 0.0, "Ca": 0.0}, "threshold_shift_V": -0.407, "largest_force_left_eV_per_angstrom": 0.102, "dopants": {"Ba": {"effective_coordination_number": 5.24, "oxygen_bond_angstrom": 2.683, "share_of_its_oxygens_on_Si": 0.59, "share_of_its_oxygens_on_Hf": 0.48}, "Ca": {"effective_coordination_number": 5.35, "oxygen_bond_angstrom": 2.416, "share_of_its_oxygens_on_Si": 0.31, "share_of_its_oxygens_on_Hf": 0.77}}, "Si_O_Si_bridges": 43, "oxygens_on_one_Si": 10, "O_O_bonds": 0}, "structure_from_the_learned_potentials": {"cell_angstrom": [10.5, 10.5, 29.0], "elements": "O O Si O O O O Si O O O Si O O O Si O Si Si O O O O O O O Si O Si Si O O O Si O O Si O Si O Si O O O O Si O O Si O Si O O O O Si O O Si O O Si Si O O Si Si O Si Si O O O O Hf O O O O O O O O O Hf Hf O Hf Hf O O Hf O Hf O O O Hf O Hf Hf O O O O O O Hf Hf O O O Hf Hf O O Hf O Hf O O Hf O O O Hf O O O O Hf Hf O Hf O O O Hf O O O O Hf Hf O O Ba Ba O O O Ca Ca O Ba Ba Ba Ba O O", "tags": "1000100110000110010010110010011010101111100110011111001110000100111100112212111222122212111221121121212122212211121212112222122111122211211121211111111111111111", "positions_angstrom": [[6.346, 9.055, 9.745], [10.329, 9.98, 5.287], [3.38, 1.358, 5.99], [6.757, 5.049, 8.184], [0.904, 9.223, 9.612], [6.169, 8.656, 5.487], [4.841, 9.188, 7.669], [4.454, 0.174, 14.098], [5.685, 5.261, 10.699], [3.032, 5.545, 5.062], [8.821, 7.913, 5.363], [7.364, 7.682, 6.03], [7.902, 3.769, 6.215], [8.338, 7.439, 10.109], [5.066, 0.768, 9.44], [0.332, 0.782, 6.105], [10.494, 8.426, 7.395], [4.143, 2.076, 9.033], [10.331, 9.633, 8.484], [9.469, 2.91, 8.211], [8.991, 4.953, 9.814], [4.723, 3.605, 8.811], [5.624, 7.05, 12.595], [6.957, 3.05, 10.117], [10.488, 4.592, 6.507], [1.016, 7.548, 5.096], [10.016, 3.757, 9.487], [3.54, 8.05, 5.724], [9.413, 3.357, 6.65], [5.393, 7.707, 14.096], [1.623, 2.07, 12.552], [0.295, 0.471, 7.709], [10.381, 2.918, 10.808], [10.304, 8.426, 5.765], [6.764, 8.015, 14.872], [1.853, 0.997, 5.67], [2.17, 9.056, 10.596], [7.938, 5.793, 12.091], [2.81, 1.288, 11.772], [0.081, 3.816, 13.371], [10.486, 2.517, 12.432], [9.912, 2.078, 5.783], [6.963, 6.157, 5.727], [6.112, 4.539, 13.357], [0.907, 4.539, 8.999], [3.625, 4.202, 5.828], [1.872, 6.428, 7.227], [10.129, 8.6, 12.809], [7.716, 8.493, 9.083], [3.638, 9.005, 9.904], [6.133, 4.217, 9.464], [9.362, 1.476, 12.852], [3.558, 1.579, 7.597], [3.666, 2.724, 5.138], [3.174, 2.161, 10.401], [4.945, 9.653, 9.196], [4.512, 9.066, 13.808], [4.324, 0.111, 5.523], [2.386, 6.914, 5.744], [5.187, 4.408, 6.195], [7.48, 7.823, 7.63], [0.627, 7.431, 12.523], [4.714, 9.126, 6.068], [2.556, 3.998, 7.051], [1.971, 7.778, 11.565], [8.939, 6.169, 10.861], [6.296, 5.64, 12.183], [2.148, 10.377, 11.488], [6.7, 4.818, 6.572], [1.29, 4.928, 7.463], [1.154, 6.518, 13.728], [8.798, 9.711, 8.982], [6.404, 5.872, 23.874], [1.154, 8.626, 22.113], [4.69, 4.538, 15.086], [1.146, 5.899, 21.922], [1.178, 4.471, 18.44], [2.957, 10.058, 20.278], [1.128, 10.086, 18.028], [4.658, 8.628, 22.102], [4.656, 0.653, 21.916], [6.404, 0.622, 23.869], [10.144, 1.981, 19.385], [2.902, 5.874, 23.868], [9.907, 9.746, 22.411], [8.152, 1.909, 23.506], [4.919, 2.646, 18.76], [8.153, 7.158, 23.504], [2.974, 3.453, 18.303], [3.441, 3.78, 13.842], [4.901, 5.447, 18.087], [4.654, 1.911, 23.5], [4.653, 3.377, 22.111], [6.338, 4.019, 18.258], [6.413, 0.12, 20.113], [9.904, 8.311, 23.938], [9.95, 8.252, 16.149], [8.297, 0.752, 19.57], [6.402, 8.314, 23.925], [4.48, 0.871, 19.819], [4.654, 7.163, 23.495], [6.173, 7.311, 19.937], [6.402, 3.063, 23.935], [6.427, 4.712, 20.258], [1.15, 3.374, 22.11], [9.901, 5.869, 23.874], [8.16, 8.623, 22.113], [2.888, 10.41, 16.952], [9.899, 4.493, 22.404], [9.9, 3.061, 23.931], [3.187, 0.563, 15.047], [9.805, 5.019, 20.207], [9.9, 8.79, 17.991], [2.9, 4.494, 22.404], [9.896, 9.985, 20.195], [2.907, 8.313, 23.925], [1.18, 0.654, 19.774], [9.907, 0.621, 23.882], [7.944, 6.259, 19.859], [2.904, 7.197, 19.666], [2.901, 3.062, 23.93], [2.907, 9.746, 22.4], [8.159, 0.647, 21.926], [4.655, 5.898, 21.918], [2.685, 2.011, 19.817], [1.152, 1.91, 23.502], [2.908, 0.622, 23.867], [7.756, 2.477, 18.527], [3.02, 4.666, 20.245], [4.65, 0.168, 17.892], [4.535, 6.202, 19.904], [6.404, 4.494, 22.405], [8.15, 3.37, 22.111], [1.151, 7.16, 23.502], [8.281, 10.359, 17.791], [3.429, 8.606, 16.659], [8.151, 5.897, 21.922], [1.297, 5.971, 19.813], [8.378, 7.814, 18.796], [8.093, 5.113, 18.139], [1.149, 0.651, 21.922], [6.091, 3.552, 16.256], [6.41, 9.746, 22.4], [9.697, 3.71, 18.334], [2.25, 1.948, 17.233], [3.168, 4.309, 16.419], [1.933, 6.774, 16.232], [9.122, 5.401, 14.768], [4.165, 1.009, 12.653], [5.89, 0.683, 14.65], [10.033, 3.673, 16.438], [6.411, 1.32, 16.774], [1.724, 2.909, 15.172], [4.558, 6.546, 14.92], [2.383, 4.871, 11.878], [5.963, 8.296, 17.48], [6.846, 2.049, 12.307], [8.792, 9.723, 14.437], [0.488, 7.223, 18.568], [10.417, 6.337, 11.456]]}, "structure_after_r2SCAN": {"cell_angstrom": [10.5, 10.5, 29.0], "elements": "O O Si O O O O Si O O O Si O O O Si O Si Si O O O O O O O Si O Si Si O O O Si O O Si O Si O Si O O O O Si O O Si O Si O O O O Si O O Si O O Si Si O O Si Si O Si Si O O O O Hf O O O O O O O O O Hf Hf O Hf Hf O O Hf O Hf O O O Hf O Hf Hf O O O O O O Hf Hf O O O Hf Hf O O Hf O Hf O O Hf O O O Hf O O O O Hf Hf O Hf O O O Hf O O O O Hf Hf O O Ba Ba O O O Ca Ca O Ba Ba Ba Ba O O", "tags": "1000100110000110010010110010011010101111100110011111001110000100111100112212111222122212111221121121212122212211121212112222122111122211211121211111111111111111", "positions_angstrom": [[6.352, 9.075, 9.731], [10.329, 9.98, 5.287], [3.38, 1.358, 5.99], [6.757, 5.049, 8.184], [0.91, 9.273, 9.618], [6.169, 8.656, 5.487], [4.841, 9.188, 7.669], [4.489, 0.447, 14.013], [5.685, 5.37, 10.596], [3.032, 5.545, 5.062], [8.821, 7.913, 5.363], [7.364, 7.682, 6.03], [7.902, 3.769, 6.215], [8.414, 7.514, 10.037], [5.056, 0.79, 9.438], [0.332, 0.782, 6.105], [10.494, 8.426, 7.395], [4.132, 2.088, 9.024], [10.331, 9.633, 8.484], [9.469, 2.91, 8.211], [8.989, 4.997, 9.749], [4.723, 3.605, 8.811], [5.655, 7.326, 12.346], [6.957, 3.091, 10.103], [10.488, 4.592, 6.507], [1.016, 7.548, 5.096], [10.006, 3.787, 9.463], [3.54, 8.05, 5.724], [9.413, 3.357, 6.65], [5.368, 7.942, 13.862], [1.604, 2.166, 12.519], [0.295, 0.471, 7.709], [10.369, 2.969, 10.784], [10.304, 8.426, 5.765], [6.75, 8.129, 14.648], [1.853, 0.997, 5.67], [2.186, 9.132, 10.597], [7.943, 5.922, 11.989], [2.788, 1.396, 11.734], [0.123, 4.017, 13.28], [10.499, 2.677, 12.419], [9.912, 2.078, 5.783], [6.963, 6.157, 5.727], [6.073, 4.83, 13.236], [0.911, 4.554, 8.993], [3.625, 4.202, 5.828], [1.872, 6.428, 7.227], [10.07, 8.714, 12.492], [7.72, 8.547, 9.05], [3.637, 9.044, 9.888], [6.12, 4.241, 9.446], [9.344, 1.69, 12.889], [3.558, 1.579, 7.597], [3.666, 2.724, 5.138], [3.107, 2.209, 10.328], [4.95, 9.678, 9.19], [4.555, 9.355, 13.644], [4.324, 0.111, 5.523], [2.386, 6.914, 5.744], [5.187, 4.408, 6.195], [7.48, 7.823, 7.63], [0.592, 7.535, 12.404], [4.714, 9.126, 6.068], [2.556, 3.998, 7.051], [2.002, 7.836, 11.542], [8.978, 6.228, 10.772], [6.293, 5.874, 12.032], [2.189, 10.443, 11.504], [6.7, 4.818, 6.572], [1.29, 4.928, 7.463], [1.018, 6.715, 13.704], [8.786, 9.774, 8.93], [6.569, 6.7, 23.556], [1.319, 9.454, 21.796], [4.669, 4.857, 14.888], [1.311, 6.726, 21.604], [1.343, 5.152, 18.202], [3.126, 10.796, 19.868], [1.268, 10.615, 17.759], [4.823, 9.455, 21.784], [4.822, 1.48, 21.599], [6.569, 1.449, 23.552], [10.284, 2.738, 19.168], [3.067, 6.701, 23.55], [10.072, 10.573, 22.093], [8.317, 2.736, 23.189], [5.12, 3.274, 18.488], [8.318, 7.985, 23.186], [3.166, 4.125, 18.242], [3.466, 3.956, 13.696], [4.843, 5.9, 17.826], [4.819, 2.738, 23.182], [4.818, 4.204, 21.793], [6.488, 4.682, 17.979], [6.605, 0.794, 19.876], [10.069, 9.138, 23.621], [9.986, 8.888, 15.861], [8.497, 1.455, 19.326], [6.567, 9.141, 23.608], [4.687, 1.565, 19.537], [4.819, 7.99, 23.177], [6.295, 7.995, 19.474], [6.567, 3.89, 23.617], [6.576, 5.455, 19.936], [1.315, 4.201, 21.793], [10.066, 6.696, 23.556], [8.325, 9.45, 21.796], [3.116, 10.79, 16.896], [10.064, 5.32, 22.086], [10.066, 3.888, 23.614], [3.237, 0.876, 14.968], [9.937, 5.769, 19.904], [10.047, 9.49, 17.682], [3.065, 5.322, 22.086], [10.105, 10.77, 19.883], [3.072, 9.14, 23.607], [1.423, 1.487, 19.359], [10.072, 1.448, 23.565], [8.098, 6.968, 19.54], [3.018, 7.93, 19.326], [3.066, 3.89, 23.613], [3.072, 10.573, 22.082], [8.324, 1.474, 21.608], [4.82, 6.725, 21.6], [2.956, 2.812, 19.829], [1.317, 2.737, 23.185], [3.073, 1.449, 23.55], [7.917, 3.186, 18.299], [3.163, 5.436, 19.974], [4.918, 0.779, 17.629], [4.649, 6.938, 19.557], [6.569, 5.322, 22.087], [8.315, 4.197, 21.793], [1.316, 7.987, 23.185], [8.444, 11.068, 17.518], [3.712, 9.032, 16.556], [8.316, 6.725, 21.604], [1.425, 6.715, 19.506], [8.564, 8.581, 18.624], [8.225, 5.822, 17.791], [1.314, 1.478, 21.604], [6.257, 4.099, 15.995], [6.575, 10.573, 22.082], [9.842, 4.409, 18.127], [2.335, 2.362, 17.486], [3.187, 4.616, 16.225], [2.052, 7.252, 16.02], [9.076, 5.774, 14.643], [4.19, 1.24, 12.564], [5.931, 0.943, 14.566], [10.219, 4.188, 16.255], [6.643, 1.911, 16.558], [1.683, 3.282, 15.151], [4.401, 6.825, 14.569], [2.346, 4.968, 11.748], [6.324, 9.039, 17.159], [6.852, 2.387, 12.386], [8.71, 9.921, 14.041], [0.578, 7.848, 18.2], [10.459, 6.374, 11.36]]}, "run_times": ["melt and quench of 2 cells with the learned potential PET-MAD, 64 runs (160 atoms): 2,040 to 4,809 s each on 4 vCPUs (AMD EPYC, Intel Xeon).", "r²SCAN relaxation, 128 runs (160 atoms): 93 to 1,182 s each on 16 vCPUs (AMD EPYC, Intel Xeon).", "HSE06 single point, 4 runs (160 atoms): 399 to 710 s each on 16 vCPUs (AMD EPYC, Intel Xeon)."]}